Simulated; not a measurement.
{"formula": "Mn2CoSb", "space_group": "Imm2", "property": "orbital make-up of the electronic states", "method": {"name": "r²SCAN, with Löwdin's projections of the states", "program": "our DFT code", "known_error": "In our tests on 61 crystals, our DFT code and VASP agreed within 0.05 eV on a centre and 1 point on a share nine times in ten, but another choice of orbitals often changes a share by 10 to 60% of itself, and typically moves a centre by 0.1 eV, or by 0.3 for an early metal's d and 0.7 for a metal's p."}, "notes": ["Our DFT code projects the states on free atoms' orbitals, made orthogonal by Löwdin's method, and our own script averages over energy, so counts and shares are approximate.", "A shell's centre is the mean energy of the middle 80% of its filled states, over all its element's atoms, and its marks are the means around their 10% and 90% points. Its count includes its share of the bonds, so a formally empty shell has one too.", "Energies are from the Fermi level, and states are counted down to −12 eV, or −17 for Sb 5s and Sb 5p. A shell may have gaps between its marks, so its centre is a mean and needn't be a level. Weight in a distant band can pull a mark far out, and the centre too.", "Densities of states are of both spins, and are converged to about 5%, except beside narrow peaks and in dips. Those at the Fermi level are averaged over about 0.1 eV, so beside a steep edge they take in its tail.", "The rest of the states lies in shells that aren't named, such as most elements' outer s, or in no orbital, as between the atoms. Most metals' empty p shells aren't projected on, so their neighbours' counts and shares take in part of that weight.", "These states are calculated without spin–orbit coupling, which would split Sb 5p.", "The remaining notes are on the crystal's structure and ground state.", "r²SCAN puts the magnetic metals Cr, Fe and Co too low in energy beside many of their compounds, so one that has been made can seem unstable, most of all where that element is among its competing phases.", "r²SCAN can give a metal moments that are too large, or that the real one lacks, and can choose the wrong order.", "r²SCAN's large moments on Mn made several metals' volumes over 5% too large in our tests."], "caution": "The crystal's structure or ground state is in some doubt; see the notes after the results.", "values": {"filled_shells": {"Mn 3d": {"electrons_per_atom": 5.7, "centre_eV": -3.19, "lower_mark_eV": -5.0, "upper_mark_eV": -1.3}, "Co 3d": {"electrons_per_atom": 7.9, "centre_eV": -2.58, "lower_mark_eV": -4.4, "upper_mark_eV": -1.1}, "Sb 5s": {"electrons_per_atom": 1.6, "centre_eV": -11.03, "lower_mark_eV": -12.2, "upper_mark_eV": -5.3}, "Sb 5p": {"electrons_per_atom": 4.0, "centre_eV": -4.85, "lower_mark_eV": -7.0, "upper_mark_eV": -1.5}}, "states_at_the_fermi_level_per_eV_per_atom": 0.57, "mean_states_per_eV_per_atom_in_ranges_from_the_fermi_level": {"−1.5 to 0 eV": 0.57, "−0.3 to 0 eV": 0.48, "0 to 0.3 eV": 0.82, "0 to 1.5 eV": 0.9}, "shares_at_the_fermi_level_percent": {"Mn 3d": 41, "Co 3d": 32, "Sb 5p": 6, "Sb 5s": 4, "the rest": 18}, "states_at_the_fermi_level_per_eV_per_atom_of_its_element": {"Mn 3d": 0.47, "Co 3d": 0.74, "Sb 5s": 0.081, "Sb 5p": 0.14}}, "structure": {"cell": {"a": 3.857, "b": 3.98, "c": 7.893}, "sites": [["Mn", "2a", 0, 0, 0], ["Mn", "2b", 0, 0.5, 0.2524], ["Co", "2a", 0, 0, 0.5149], ["Sb", "2b", 0, 0.5, 0.7556]], "relaxed_in": "r²SCAN", "starting_structure": "a calculated one from the Materials Project"}, "ground_state": {"method": "r²SCAN", "program": "our DFT code", "energy_above_hull_meV_per_atom": 215, "magnetic_order": "antiferromagnetic"}, "notes_on_the_results": {"notes": ["Within 1.5 eV of the Fermi level the density of states, per eV and atom and averaged over about 0.1 eV, is highest (1.31) at +1.40 eV. Within 1.5 eV of the Fermi level it is lowest (0.44) at −0.30 eV.", "The remaining notes are on the crystal's structure and ground state.", "The crystal's relaxation began in space group F-43m with 4 atoms in the primitive cell, and didn't keep that symmetry.", "Against the structure on which the magnetic orders were first compared, the lowest one's relaxation strains the crystal by up to 23.7% and shifts atoms by up to 0.06 Å."]}, "run_times": {"this_property": ["Our DFT code, r²SCAN single point with density of states (8 atoms, 405 k-points, 2,601-point k-mesh for the density of states, spin-polarised): 43 s on 16 vCPUs (AMD EPYC)."]}}